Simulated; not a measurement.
{"material": "amorphous SiO₂/largely crystalline HfO₂ with an oxide layer of 50% Mg and 50% U", "family": "dipole layers between amorphous silica and largely crystalline hafnia", "design": {"dopant": "U", "codopant": "Mg", "share": 50}, "added_cations_1e14_per_cm2": {"Mg": 3.63, "U": 3.63}, "method": "Learned potentials made this structure. NEP89 quenched the two films, and PET-MAD relaxed them, and then, with every mass set to 25 u, melted the middle of the stack at 5000 K, held it at 3200 K for 4.5 ps, cooled it to 1400 K in 9 ps and then to 100 K, and relaxed it. r²SCAN at 500 eV (PAW, Γ point, dipole correction) then relaxed it for up to 12 steps, towards 0.12 eV/Å. Atoms tagged 0 stayed where the potentials put them, and those tagged 2 moved as one body. The undoped stacks' and crystalline oxides' values were calculated beforehand in the DFT code, with the same PAW files. A threshold shift is the vacuum step of a blank, which is the same stack with a layer of HfO₂, less this stack's.", "check_against_measurements": "This method missed its check: for six elements, differences between mean shifts were 0.32 V off, where 0.25 was allowed and predicting no change gives 0.44. That supports a large change's direction, and not its size. The other quantities are unchecked. No measured shift was compared for U.", "limits": "There is no silicon channel, gate metal or fixed charge, and the layer was put at the interface by hand. The potentials have no explicit long-range electrostatics. PET-MAD's energies favour large dipoles more than r²SCAN's do, so it probably exaggerates differences between layers. The slab's free faces can set its gap. The melt's height is fixed by an assumed volume for each oxide, which the added thickness mostly repeats.", "note": "This is one small glass. Its step scatters from glass to glass by 0.6 to 1.2 V, depending on the layer, so only the mean of many is a prediction. A state's shares are as the DFT code divides it among the atoms, and another division would give other shares.", "zero_of_the_shifts": "The blank only adds HfO₂ to HfO₂, which should shift nothing, yet its vacuum step lies 0.26 ± 0.05 V from that of the stack with no layer, for an unknown cause. So the zero of these shifts is unsure by about that much, and those from the blank were mostly more negative than the measured ones.", "threshold_shift_of_all_cells_V": {"mean": -0.366, "standard_error": 0.068, "cells": 126, "mean_from_the_stack_with_no_layer": -0.092}, "r2SCAN": {"vacuum_step_hafnia_less_silica_eV": -2.065, "slab_gap_eV": 0.552, "highest_filled_state_shares": {"O": 0.95, "Si": 0.04, "Hf": 0.0, "Mg": 0.01, "U": 0.0}, "lowest_empty_state_shares": {"O": 0.14, "Si": 0.0, "Hf": 0.01, "Mg": 0.0, "U": 0.86}, "threshold_shift_V": 0.521, "largest_force_left_eV_per_angstrom": 0.074, "dopants": {"Mg": {"effective_coordination_number": 4.53, "oxygen_bond_angstrom": 2.039, "share_of_its_oxygens_on_Si": 0.47, "share_of_its_oxygens_on_Hf": 0.63}, "U": {"effective_coordination_number": 4.56, "oxygen_bond_angstrom": 2.023, "share_of_its_oxygens_on_Si": 0.21, "share_of_its_oxygens_on_Hf": 0.58}}, "Si_O_Si_bridges": 43, "oxygens_on_one_Si": 11, "O_O_bonds": 0}, "structure_from_the_learned_potentials": {"cell_angstrom": [10.5, 10.5, 29.0], "elements": "O Si Si Si O O O Si O O O O O O O Si O O Si Si O O Si O O Si O O Si O Si O Si O Si O O O Si O O O O O Si Si O O O Si O O O O Si O O Si O O O O O Si O Si O Si Si Si O O O O O Hf O Hf O O Hf Hf Hf Hf Hf O O O Hf O O O O Hf O Hf O O O O O O O O O O O O O Hf O Hf Hf O Hf Hf O O O O Hf Hf O O O Hf O O Hf O Hf Hf Hf O O O Hf O O O O Hf O O O Mg O U O U Mg Mg O O U O O O O O O Mg U O O O O O", "tags": "111010100110101011000100100011101000011111101111011010101000010100111010111121111111212121222221221212221222122122211111211122211122221122122121111111111111111111111111", "positions_angstrom": [[10.072, 8.799, 14.407], [7.094, 9.705, 10.208], [2.218, 8.585, 11.397], [6.634, 8.382, 7.313], [0.84, 4.269, 15.851], [3.826, 2.789, 8.628], [5.84, 0.242, 10.427], [9.465, 2.589, 8.081], [0.504, 2.255, 7.617], [6.314, 6.861, 13.476], [1.052, 9.632, 11.882], [0.215, 10.23, 7.575], [2.376, 7.475, 12.581], [9.564, 5.928, 5.894], [3.549, 9.476, 11.089], [0.152, 10.073, 5.939], [6.912, 4.8, 15.181], [7.189, 3.319, 10.84], [8.408, 1.641, 5.644], [4.251, 2.934, 7.089], [5.741, 6.997, 7.315], [4.725, 1.689, 16.464], [5.97, 5.375, 7.236], [7.142, 5.053, 6.172], [6.715, 5.943, 11.033], [5.689, 0.572, 5.906], [8.088, 7.968, 6.77], [10.138, 7.206, 8.204], [10.159, 10.181, 10.759], [0.162, 5.688, 10.129], [6.291, 4.51, 10.322], [8.391, 1.663, 7.279], [3.513, 3.157, 10.168], [6.766, 9.087, 8.756], [2.854, 0.858, 5.952], [1.548, 0.157, 5.28], [4.211, 0.313, 5.236], [0.771, 0.545, 9.762], [0.228, 7.287, 9.706], [8.704, 7.114, 12.589], [4.658, 4.216, 10.618], [6.943, 8.555, 11.362], [1.952, 3.693, 10.261], [4.683, 4.481, 6.789], [7.137, 7.097, 12.086], [1.931, 6.574, 13.863], [2.557, 7.252, 15.189], [9.81, 2.929, 9.679], [3.076, 2.492, 6.027], [6.713, 6.427, 15.026], [1.768, 7.782, 10.039], [6.43, 4.784, 8.672], [9.9, 8.537, 10.371], [9.149, 4.119, 7.685], [9.432, 7.369, 14.023], [2.651, 0.53, 7.562], [0.253, 6.357, 13.933], [9.586, 7.378, 6.671], [9.504, 0.503, 5.246], [8.792, 3.213, 5.246], [6.974, 1.133, 5.056], [3.624, 1.705, 10.931], [6.045, 9.573, 6.401], [4.444, 0.334, 11.222], [5.433, 1.809, 6.943], [8.686, 4.574, 6.191], [8.506, 0.046, 10.188], [7.62, 3.359, 15.17], [0.361, 4.091, 10.454], [1.196, 0.878, 8.196], [9.805, 0.53, 15.366], [10.424, 8.464, 5.774], [8.452, 2.855, 20.21], [4.799, 2.903, 20.321], [1.325, 2.839, 20.255], [8.316, 6.836, 18.738], [10.125, 1.476, 22.129], [3.166, 4.242, 19.811], [6.944, 5.522, 18.174], [6.505, 2.86, 18.497], [4.905, 1.586, 18.596], [10.108, 4.206, 19.813], [10.036, 9.578, 19.776], [6.586, 9.469, 19.798], [6.625, 5.255, 23.518], [1.4, 5.408, 20.024], [4.876, 9.207, 23.882], [10.198, 2.883, 18.224], [4.876, 7.839, 22.412], [4.756, 5.393, 19.535], [3.12, 4.004, 21.932], [6.624, 6.722, 22.123], [10.128, 4.004, 21.935], [10.124, 5.253, 23.52], [3.122, 1.475, 22.126], [1.402, 1.568, 18.569], [4.872, 3.957, 23.882], [1.377, 9.203, 23.884], [6.755, 8.104, 18.385], [10.124, 6.723, 22.127], [3.148, 2.818, 18.38], [1.376, 3.956, 23.894], [1.374, 1.146, 23.944], [8.374, 1.15, 23.943], [4.827, 0.174, 20.05], [8.371, 6.401, 23.941], [6.632, 4.002, 21.934], [4.876, 1.148, 23.936], [8.312, 7.012, 15.193], [4.875, 2.589, 22.411], [6.632, 9.252, 21.928], [10.208, 2.389, 15.917], [1.374, 7.838, 22.409], [1.373, 6.4, 23.941], [8.375, 7.84, 22.41], [0.485, 0.269, 13.732], [6.651, 2.278, 14.434], [4.875, 8.191, 20.331], [2.392, 10.29, 14.616], [1.605, 1.923, 16.587], [10.124, 0.0, 23.515], [3.258, 9.368, 19.785], [1.383, 0.035, 19.931], [8.178, 2.581, 16.556], [3.126, 6.724, 22.127], [6.627, 0.003, 23.514], [10.127, 9.252, 21.928], [8.362, 0.161, 20.028], [6.553, 4.366, 19.777], [8.42, 8.13, 20.339], [1.374, 2.591, 22.418], [8.376, 2.593, 22.416], [3.124, 10.5, 23.513], [8.38, 3.958, 23.893], [10.103, 5.688, 18.243], [8.422, 5.392, 20.193], [3.123, 5.252, 23.518], [6.628, 1.474, 22.124], [10.017, 0.396, 18.08], [4.876, 6.4, 23.944], [8.378, 9.206, 23.885], [8.236, 1.666, 18.535], [3.124, 9.252, 21.927], [3.53, 2.63, 14.256], [10.257, 3.79, 11.889], [9.944, 9.439, 16.472], [2.511, 5.356, 17.773], [2.712, 3.925, 15.892], [0.76, 2.194, 14.092], [3.081, 9.113, 16.19], [0.325, 4.186, 13.651], [5.308, 6.715, 17.956], [9.816, 0.71, 12.074], [3.202, 0.109, 18.068], [1.336, 6.822, 18.389], [4.901, 0.417, 12.804], [5.632, 6.962, 16.044], [1.361, 8.048, 20.107], [3.315, 7.9, 18.182], [4.421, 4.309, 16.16], [4.81, 9.637, 15.594], [8.791, 2.41, 11.403], [4.81, 1.218, 14.623], [9.095, 3.534, 14.502], [1.305, 8.792, 16.859], [9.837, 8.229, 18.188], [6.615, 0.392, 18.239], [2.315, 5.009, 13.841]]}, "structure_after_r2SCAN": {"cell_angstrom": [10.5, 10.5, 29.0], "elements": "O Si Si Si O O O Si O O O O O O O Si O O Si Si O O Si O O Si O O Si O Si O Si O Si O O O Si O O O O O Si Si O O O Si O O O O Si O O Si O O O O O Si O Si O Si Si Si O O O O O Hf O Hf O O Hf Hf Hf Hf Hf O O O Hf O O O O Hf O Hf O O O O O O O O O O O O O Hf O Hf Hf O Hf Hf O O O O Hf Hf O O O Hf O O Hf O Hf Hf Hf O O O Hf O O O O Hf O O O Mg O U O U Mg Mg O O U O O O O O O Mg U O O O O O", "tags": "111010100110101011000100100011101000011111101111011010101000010100111010111121111111212121222221221212221222122122211111211122211122221122122121111111111111111111111111", "positions_angstrom": [[10.004, 8.907, 14.293], [7.104, 9.762, 10.163], [2.23, 8.652, 11.313], [6.634, 8.382, 7.313], [0.69, 4.363, 15.732], [3.826, 2.789, 8.628], [5.866, 0.318, 10.389], [9.465, 2.589, 8.081], [0.504, 2.255, 7.617], [6.273, 6.975, 13.386], [1.086, 9.692, 11.871], [0.215, 10.23, 7.575], [2.392, 7.499, 12.463], [9.564, 5.928, 5.894], [3.568, 9.525, 11.003], [0.152, 10.073, 5.939], [6.808, 4.928, 15.096], [7.177, 3.411, 10.898], [8.408, 1.641, 5.644], [4.251, 2.934, 7.089], [5.741, 6.997, 7.315], [4.45, 1.995, 16.32], [5.97, 5.375, 7.236], [7.142, 5.053, 6.172], [6.676, 6.035, 10.96], [5.689, 0.572, 5.906], [8.088, 7.968, 6.77], [10.138, 7.206, 8.204], [10.144, 10.219, 10.7], [0.218, 5.739, 10.13], [6.273, 4.565, 10.31], [8.391, 1.663, 7.279], [3.518, 3.193, 10.151], [6.766, 9.087, 8.756], [2.854, 0.858, 5.952], [1.548, 0.157, 5.28], [4.211, 0.313, 5.236], [0.783, 0.563, 9.758], [0.246, 7.325, 9.682], [8.68, 7.128, 12.514], [4.646, 4.266, 10.606], [6.951, 8.654, 11.352], [1.958, 3.714, 10.247], [4.683, 4.481, 6.789], [7.114, 7.173, 12.006], [1.921, 6.672, 13.77], [2.536, 7.454, 15.058], [9.813, 2.956, 9.678], [3.076, 2.492, 6.027], [6.658, 6.56, 14.926], [1.78, 7.87, 9.952], [6.43, 4.784, 8.672], [9.921, 8.559, 10.391], [9.149, 4.119, 7.685], [9.396, 7.457, 13.928], [2.651, 0.53, 7.562], [0.246, 6.482, 13.875], [9.586, 7.378, 6.671], [9.504, 0.503, 5.246], [8.792, 3.213, 5.246], [6.974, 1.133, 5.056], [3.644, 1.751, 10.938], [6.045, 9.573, 6.401], [4.464, 0.376, 11.166], [5.433, 1.809, 6.943], [8.686, 4.574, 6.191], [8.529, 0.062, 10.112], [7.485, 3.479, 15.022], [0.376, 4.132, 10.417], [1.196, 0.878, 8.196], [9.719, 0.642, 15.234], [10.424, 8.464, 5.774], [8.26, 3.093, 20.063], [4.629, 3.125, 20.169], [1.149, 3.079, 20.121], [8.149, 7.038, 18.616], [9.946, 1.722, 21.994], [3.009, 4.443, 19.687], [6.808, 5.694, 18.04], [6.338, 3.058, 18.345], [4.741, 1.797, 18.433], [9.92, 4.413, 19.687], [9.86, 9.784, 19.642], [6.408, 9.685, 19.658], [6.446, 5.501, 23.382], [1.238, 5.654, 19.894], [4.697, 9.453, 23.746], [10.022, 3.065, 18.106], [4.697, 8.085, 22.276], [4.584, 5.595, 19.373], [2.941, 4.251, 21.796], [6.445, 6.969, 21.988], [9.949, 4.251, 21.799], [9.945, 5.5, 23.385], [2.943, 1.722, 21.991], [1.198, 1.768, 18.474], [4.693, 4.204, 23.747], [1.198, 9.45, 23.748], [6.576, 8.293, 18.28], [9.944, 6.97, 21.992], [2.958, 3.013, 18.252], [1.198, 4.203, 23.759], [1.195, 1.393, 23.809], [8.195, 1.396, 23.808], [4.638, 0.407, 19.901], [8.192, 6.648, 23.806], [6.452, 4.249, 21.799], [4.696, 1.394, 23.801], [8.276, 7.104, 15.107], [4.696, 2.835, 22.275], [6.453, 9.498, 21.793], [10.061, 2.514, 15.774], [1.195, 8.085, 22.273], [1.194, 6.646, 23.806], [8.196, 8.087, 22.274], [0.442, 0.368, 13.629], [6.49, 2.401, 14.31], [4.694, 8.419, 20.194], [2.434, 10.476, 14.579], [1.468, 2.06, 16.476], [9.946, 0.247, 23.379], [3.096, 9.577, 19.665], [1.222, 0.25, 19.818], [8.031, 2.7, 16.407], [2.947, 6.971, 21.992], [6.448, 0.25, 23.378], [9.948, 9.499, 21.792], [8.19, 0.387, 19.878], [6.392, 4.562, 19.642], [8.258, 8.364, 20.194], [1.195, 2.838, 22.282], [8.198, 2.839, 22.28], [2.945, 10.746, 23.378], [8.201, 4.205, 23.757], [9.939, 5.879, 18.132], [8.251, 5.626, 20.079], [2.944, 5.499, 23.383], [6.449, 1.721, 21.988], [9.877, 0.579, 17.95], [4.697, 6.647, 23.809], [8.199, 9.453, 23.749], [8.059, 1.869, 18.4], [2.945, 9.498, 21.791], [3.436, 2.684, 14.083], [10.268, 3.868, 11.857], [9.809, 9.553, 16.321], [2.313, 5.538, 17.631], [2.6, 3.913, 15.81], [0.687, 2.298, 14.001], [3.004, 9.232, 16.122], [0.261, 4.324, 13.606], [5.185, 6.86, 17.792], [9.788, 0.761, 12.014], [3.039, 0.244, 17.904], [1.176, 7.001, 18.26], [4.885, 0.382, 12.771], [5.591, 7.158, 15.925], [1.189, 8.255, 19.942], [3.162, 8.041, 18.06], [4.217, 4.637, 16.01], [4.756, 9.869, 15.625], [8.798, 2.546, 11.419], [4.694, 1.301, 14.517], [8.95, 3.601, 14.323], [1.174, 8.873, 16.709], [9.69, 8.408, 18.056], [6.433, 0.593, 18.089], [2.293, 5.105, 13.844]]}, "run_times": ["melt and quench of 2 cells with the learned potential PET-MAD, 64 runs (168 atoms): 2,465 to 4,937 s each on 4 vCPUs (AMD EPYC, Intel Xeon).", "r²SCAN relaxation, 128 runs (168 atoms): 427 to 2,432 s each on 16 vCPUs (AMD EPYC, Intel Xeon).", "HSE06 single point, 4 runs (168 atoms): 837 to 1,033 s each on 16 vCPUs (AMD EPYC)."]}